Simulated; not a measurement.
{"formula": "Fe2OF2", "space_group": "C2/c", "property": "refractive index and optical absorption", "method": {"name": "r²SCAN+U by independent particles, moved to HSE06's gap, without excitons, local fields, phonons or spin–orbit coupling", "program": "dft", "known_error": "We have no test on magnets, and in our tests on 54 other crystals with direct gaps over 1.2 eV, it missed the refractive index measured below the gap by 3% on average."}, "notes": ["In a magnet one shift for all transitions is crude, and those within an ion's own shell, which colour many such crystals, are missing.", "The onsets share the error of HSE06's gap. In our tests on 44 magnetic insulators of 3d metals, HSE06 missed the measured gap, mostly an edge of absorption, by 0.7 eV on average, and was usually too wide.", "The remaining notes are on the crystal's structure and ground state.", "In our tests on five chlorides and bromides, the gap in r²SCAN with a U was up to 1.5 eV too narrow. We have tested no fluoride, whose gap may be several eV too narrow.", "r²SCAN+U can choose the wrong magnetic order, or give one to a crystal that really has none."], "caution": "The crystal's structure or ground state is in some doubt; see the notes after the results.", "structure": {"cell": {"a": 9.315, "b": 5.336, "c": 14.155, "beta": 91.74}, "sites": [["Fe", "8f", 0.0094, 0.0387, 0.3525], ["Fe", "8f", 0.1372, 0.4549, 0.6881], ["Fe", "8f", 0.1521, 0.4996, 0.4793], ["O", "4e", 0, 0.7841, 0.25], ["O", "8f", 0.0145, 0.3676, 0.0902], ["F", "8f", 0.1758, 0.1987, 0.2557], ["F", "8f", 0.1598, 0.1621, 0.5767], ["F", "8f", 0.1914, 0.1335, 0.9208]], "relaxed_in": "r²SCAN+U (U = 2.5 eV on Fe)", "starting_structure": "a calculated one from the Materials Project"}, "values": {"refractive_index_at_long_wavelengths": 1.76, "electronic_permittivity": 3.1, "refractive_index_at_589_nm": 1.79, "refractive_index_at_589_nm_by_polarisation": {"at 25° from a": 1.78, "at 26° from c": 1.79, "along b": 1.81}, "birefringence_at_long_wavelengths": 0.019, "birefringence_at_589_nm": 0.023, "abbe_number": 30, "onset_of_direct_absorption_at_1_per_μm_eV": 3.9, "onset_above_band_gap_eV": 1.17, "onset_of_direct_absorption_at_10_per_μm_eV": 5.21, "direct_absorption_at_589_nm_per_μm": 0, "efficiency_of_an_ideal_solar_cell_0.5_μm_thick_by_direct_absorption_percent": 0.8}, "ground_state": {"method": "r²SCAN+U", "program": "dft", "energy_above_hull_meV_per_atom": 43, "magnetic_order": "antiferromagnetic"}, "notes_on_the_results": {"notes": ["Every transition is moved up by 0.68 eV, which makes the least direct gap 2.80 eV, as in HSE06. The band gap in HSE06 is 2.73 eV, and without phonons nothing is absorbed between the two.", "The transition across r²SCAN+U's least direct gap, at Γ, is weak: its Kane energy 2|p|²/m is 0.02 eV, as a mean over polarisations. That is summed over the 2 transitions within about 0.03 eV of the lowest. No transition at that point up to 3.0 eV higher has a mean Kane energy of 1 eV.", "Direct absorption that is under 1 per μm, but can still matter in a thick piece, begins at the least direct gap of 2.80 eV.", "Some polarisation reaches 1 per μm at 3.86 eV, and at 3.94 eV all of them do, a spread of 0.08 eV. The first polarisation lies along b and the last at 19° from c, 90° apart.", "Up to 10 eV, the mean ε₂, smoothed by 0.1 eV, has peaks of 2.1 at 6.4 eV, 2.2 at 7.1 eV and 2.1 at 8.1 eV.", "Sunlight (AM1.5G) offers 3.7 mA/cm² above the band gap of 2.73 eV, of which a film 500 nm thick on a mirror, with no reflection at its front, absorbs 0.4 by direct transitions. With only the radiative loss of a perfect absorber with that gap, a film's efficiency would be 0.8%.", "The remaining notes are on the crystal's structure and ground state.", "The lowest calculated mixture of competing phases rests on the fitted energy of Fe, with which that metal's compounds are usually off by 0.1 eV for each of its atoms, and seldom by over 0.3. Alloys and other metal-rich compounds of Fe are left out in r²SCAN+U, and one of them might lower the mixture."]}, "run_times": {"this_property": ["HSE06 single point with band energies (30 atoms, 30 k-points, bands at 4 k-points, spin-polarised): 3.4 min on 16 vCPUs (AMD EPYC).", "r²SCAN+U single point with independent-particle optics (30 atoms, 120 k-points, 60-point k-mesh for the optics, 297 bands, k·p interpolation between the k-points, spin-polarised): 2.9 min on 16 vCPUs (AMD EPYC).", "r²SCAN+U single point with independent-particle optics (30 atoms, 120 k-points, 1 k-point for the optics, 101 empty bands, spin-polarised): 4.0 min on 16 vCPUs (AMD EPYC).", "Together these used 2.7 vCPU-hours."]}}